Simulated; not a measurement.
{"formula": "V2MoCr3", "space_group": "Cmmm", "property": "relaxed structure and formation energy", "method": {"name": "r²SCAN", "program": "dft", "known_error": "On magnetic metals in our tests, it missed measured formation enthalpies by 0.08 eV per atom and volumes by 2% on average. Its competing phases and elements may have used any of our builds. Put on one zero, their energies agreed within 0.13 meV per atom in nine of ten, but about one magnetic run in fifty ended in another state."}, "notes": ["A learned potential took the relaxation's first steps, and DFT finished it. No distortion of lower symmetry was looked for, except any that an order of spins or orbitals brings, so the crystal may be unstable against one.", "The hull is built from a list of measured and predicted phases of these elements, in the same method. Most of those were relaxed by a learned potential and then loosely by DFT, which in a few left the potential's cell as it was.", "In our tests the cohesive energies of 22 transition metals missed by 0.4 eV per atom on average, and a compound carries its elements' errors in proportion.", "The states at the Fermi level are averaged over about 0.1 eV.", "A label such as Cr1 counts that element's sites, in the structure's order.", "The formation energy is relative to bcc V, bcc Mo and antiferromagnetic bcc Cr.", "Our list of phases has no other structure of this formula, so none was compared.", "r²SCAN puts the magnetic metals Cr, Fe and Co too low in energy beside many of their compounds, so one that has been made can seem unstable, most of all where that element is among its competing phases. In our tests, the formation energies of CoSb, Co₂P, Zr₂Co, HfCo₂, FeGe, FeSi and Cr₃Si lay about 0.1 to 0.2 eV per atom above measured ones, but those of Pt's alloys with Cr or Fe (CrPt₃, FePt, FePt₃ and Fe₃Pt) lay about as far below.", "r²SCAN can give a metal moments that are too large, or that the real one lacks, and can choose the wrong order."], "values": {"formation_energy_eV_per_atom": 0.046, "energy_above_hull_meV_per_atom": 99, "cohesive_energy_eV_per_atom": 4.19, "band_gap_eV": 0.0, "states_at_fermi_level_per_eV_per_atom": 0.71, "unenhanced_sommerfeld_coefficient_mJ_per_K2_per_mol_of_atoms": 1.68, "density_g_per_cm3": 7.5, "volume_Å3_per_atom": 13.06, "magnetic_order": "ferrimagnetic", "kind_of_order_is_decided_in_this_method": true, "net_moment_μB_per_formula_unit": 1.29, "dimensions_of_bonding": 3, "is_polar": false, "nearest_neighbours_Å": {"V–Cr": 2.53, "Mo–Cr": 2.57}, "neighbours": {"V": "8 Cr (2 at 2.53, 4 at 2.58 and 2 at 2.59 Å), 4 V (2 at 2.92 and 2 at 2.97 Å) and 2 Mo at 2.99 Å", "Mo": "8 Cr (4 at 2.57 and 4 at 2.58 Å), 2 Mo at 2.97 Å and 4 V at 2.99 Å", "Cr1": "4 Mo at 2.58 Å, 4 V at 2.59 Å and 6 Cr at 2.97 Å", "Cr2": "6 V (2 at 2.53 and 4 at 2.58 Å), 2 Mo at 2.57 Å and 6 Cr (2 at 2.95 and 4 at 2.97 Å)"}, "lowest_mixture_of_other_formulas": [{"formula": "Cr", "share_of_atoms": 0.5}, {"formula": "V3Mo2", "space_group": "R-3m", "share_of_atoms": 0.4, "formation_energy_eV_per_atom": -0.121, "structure_is_by_analogy": true}, {"formula": "V14Mo", "space_group": "P-1", "share_of_atoms": 0.1, "formation_energy_eV_per_atom": -0.04, "structure_is_from": "our own calculations"}], "energy_above_that_mixture_meV_per_atom": 99}, "structure": {"cell": {"a": 4.205, "b": 12.537, "c": 2.974}, "sites": [["V", "4i", 0, 0.3308, 0], ["Mo", "2a", 0, 0, 0], ["Cr", "2c", 0.5, 0, 0.5], ["Cr", "4j", 0, 0.1675, 0.5]], "relaxed_in": "r²SCAN", "before_relaxation": {"source": "a calculated one from the Alexandria database", "space_group": "Cmmm", "cell": {"a": 4.176, "b": 12.505, "c": 2.956}, "sites": [["V", "4i", 0, 0.3315, 0], ["Mo", "2a", 0, 0, 0], ["Cr", "2c", 0.5, 0, 0.5], ["Cr", "4j", 0, 0.1689, 0.5]]}}, "run_times": {"relaxation_and_ground_state": ["The learned potential PET-OMat, first guess at the structure, which DFT may not use (6 atoms): 7 s on 4 vCPUs (AMD EPYC).", "r²SCAN single point, 2 runs (6 atoms, spin-polarised): 16 s (120 k-points) and 26 s (336 k-points, light settings) on 4 vCPUs (AMD EPYC).", "r²SCAN relaxation, 5 runs (spin-polarised): from 15 s (6 atoms, 486 k-points, 7 steps) to 51 s (12 atoms, 528 k-points, 6 steps) on 16 vCPUs (AMD EPYC), summing to 2.1 min.", "r²SCAN relaxation (6 atoms, 486 k-points, 6 steps): 21 s on 4 vCPUs (AMD EPYC).", "r²SCAN single point, 43 runs: from 7 s (6 atoms, 384 k-points, light settings) to 30 s (12 atoms, 192 k-points, spin-polarised, light settings) on 4 vCPUs (AMD EPYC), summing to 13 min.", "r²SCAN single point, 7 runs (12 atoms, spin-polarised): from 11 s (192 k-points, light settings) to 31 s (528 k-points) on 16 vCPUs (AMD EPYC), summing to 1.8 min.", "r²SCAN single point with band energies (6 atoms, 1,056 k-points, bands at 432 k-points, spin-polarised): 10 s on 16 vCPUs (AMD EPYC).", "Together these used 2.0 vCPU-hours."]}}